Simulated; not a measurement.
{"formula": "Co2O3F", "space_group": "Cmce", "property": "relaxed structure and formation energy", "method": {"name": "r²SCAN+U (U = 2.3 eV on Co)", "program": "dft", "known_error": "On oxides and halides with a U in our tests, it missed measured formation enthalpies by 0.03 eV per atom and volumes by 1% on average. Its competing phases and elements may have used any of our builds. Put on one zero, their energies agreed within 0.13 meV per atom in nine of ten, but about one magnetic run in fifty ended in another state."}, "notes": ["A learned potential took the relaxation's first steps, and DFT finished it. No distortion of lower symmetry was looked for, except any that an order of spins or orbitals brings, so the crystal may be unstable against one.", "The hull is built from a list of measured and predicted phases of these elements, in the same method. Most of those were relaxed by a learned potential and then loosely by DFT, which in a few left the potential's cell as it was.", "The energies of the metals with a U, and of O₂, F₂ and Cl₂, each have a shift that is fitted to measured formation enthalpies.", "In our tests on fluorides of Cr and Co, the method favoured the metal's higher valence by about 0.2 eV per metal atom, which bears on the energy above the hull.", "A label such as Co1 counts that element's sites, in the structure's order.", "The formation energy is relative to Co's fitted energy, O₂'s fitted energy and F₂'s fitted energy.", "In our tests on oxides, the gap in r²SCAN with a U missed measured ones by 0.5 eV on average, and was about as often too wide as too narrow.", "r²SCAN+U can choose the wrong magnetic order, or give one to a crystal that really has none."], "caution": "Some of these results are doubtful; see the notes after them.", "structure": {"cell": {"a": 6.055, "b": 11.972, "c": 6.461}, "sites": [["Co", "8e", 0.25, 0.1245, 0.25], ["Co", "8f", 0, 0.1256, 0.715], ["O", "8e", 0.25, 0.2707, 0.25], ["O", "8e", 0.25, 0.4784, 0.25], ["O", "8f", 0, 0.1238, 0.4299], ["F", "8f", 0, 0.1255, 0.0304]], "relaxed_in": "r²SCAN+U (U = 2.3 eV on Co)", "before_relaxation": {"source": "a calculated one from the Materials Project", "space_group": "Cmce", "cell": {"a": 6.078, "b": 12.066, "c": 6.551}, "sites": [["Co", "8e", 0.25, 0.1247, 0.25], ["Co", "8f", 0, 0.1254, 0.7146], ["O", "8e", 0.25, 0.2713, 0.25], ["O", "8e", 0.25, 0.4782, 0.25], ["O", "8f", 0, 0.1239, 0.4307], ["F", "8f", 0, 0.1258, 0.0317]]}}, "values": {"formation_energy_eV_per_atom": -1.175, "energy_above_hull_meV_per_atom": 179, "band_gap_eV": 0.09, "gap_is_direct": false, "least_direct_gap_eV": 0.37, "density_g_per_cm3": 5.24, "volume_Å3_per_atom": 9.76, "magnetic_order": "antiferromagnetic", "kind_of_order_is_decided_in_this_method": false, "net_moment_μB_per_formula_unit": 0.0, "dimensions_of_bonding": 3, "is_polar": false, "nearest_neighbours_Å": {"Co–O": 1.75, "Co–F": 2.04}, "neighbours": {"Co1": "4 O (2 at 1.75 and 2 at 1.91 Å) and 2 F at 2.08 Å [CoO₄F₂ octahedron, uneven bonds, angles 81 to 99°]", "Co2": "5 O (1 at 1.84 and 4 at 1.97 Å) and 1 F at 2.04 Å [CoO₅F octahedron, angles 78 to 100°]", "O1": "3 Co (1 at 1.75 and 2 at 1.97 Å)", "O2": "3 Co (1 at 1.75 and 2 at 1.97 Å)", "O3": "3 Co (1 at 1.84 and 2 at 1.91 Å)", "F": "3 Co (1 at 2.04 and 2 at 2.08 Å)"}, "shortest_distances_of_other_pairs_Å": {"Co–Co": 3.03}, "lowest_mixture_of_other_formulas": [{"formula": "Co3O4", "space_group": "Fd-3m", "share_of_atoms": 0.583, "formation_energy_eV_per_atom": -1.309, "structure_is_from": "the Materials Project"}, {"formula": "CoF2", "space_group": "P4_2/mnm", "share_of_atoms": 0.25, "formation_energy_eV_per_atom": -2.363, "structure_is_from": "the Materials Project"}, {"formula": "O2", "share_of_atoms": 0.167}], "energy_above_that_mixture_meV_per_atom": 179}, "notes_on_the_results": {"notes": ["Through its 4 O and 2 F, Co1 shares edges with 2 Co, and corners with 8 Co (Co–O/F–Co 128 to 133°). Through its 5 O and 1 F, Co2 shares edges with 2 Co, and corners with 8 Co (Co–O/F–Co 128 to 133°).", "Another structure of this formula, one from the Materials Project in space group C2/m, lies 9 meV per atom below the crystal. That structure has a formation energy of −1.184 eV per atom and 9.2 Å³ per atom, and is listed with 12 atoms in its primitive cell. On its own mesh of k-points, that structure's gap is zero in r²SCAN+U (a full calculation may find another magnetic order, and a gap that differs by about 1 eV).", "Occupations of the d shells' natural orbitals, out of 1 for each spin, with U = 2.3 eV on Co: Co1, majority 0.99 × 4, 0.66 and minority 0.99, 0.45, 0.39, 0.32, 0.17; Co2, majority 0.99 × 3, 0.97, 0.96 and minority 0.98, 0.33, 0.25, 0.24, 0.16.", "The electrons with a U may settle in several states, and this is the lowest that a search found in this cell.", "The band gap is indirect, from the zone-boundary point k = (0, 1, 0) to the zone-boundary point k = (0, 0, 0.5). The least direct gap lies at the zone-boundary point k = (0, 1, 0.5). Here k is in the reciprocal axes of the conventional cell."]}, "run_times": {"relaxation_and_ground_state": ["The learned potential PET-OMat, first guess at the structure, which DFT may not use (24 atoms): 14 s on 4 vCPUs (AMD EPYC).", "r²SCAN+U single point, 19 runs (24 atoms): from 12 s (96 k-points, light settings) to 89 s (48 k-points, spin-polarised) on 4 vCPUs (AMD EPYC), summing to 10 min.", "r²SCAN+U single point, 69 runs (spin-polarised): from 12 s (24 atoms, 96 k-points, light settings) to 75 s (48 atoms, 216 k-points) on 16 vCPUs (AMD EPYC), summing to 28 min.", "r²SCAN+U search for the lowest filling of the orbitals, 4 runs (24 atoms, 3×3×3 k-mesh, spin-polarised, light settings): 41 s to 18 min each on 4 vCPUs (AMD EPYC), summing to 40 min.", "r²SCAN+U relaxation, 9 runs: from 22 s (24 atoms, 200 k-points, 7 steps) to 1.9 min (24 atoms, 200 k-points, spin-polarised, 9 steps) on 16 vCPUs (AMD EPYC), summing to 8.4 min.", "r²SCAN+U single point with band energies, 3 runs (24 atoms, 180 k-points, spin-polarised): from 30 s (bands at 8 k-points) to 90 s (bands at 123 k-points) on 16 vCPUs (AMD EPYC), summing to 2.6 min.", "Together these used 14 vCPU-hours."]}}